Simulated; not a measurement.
{"formula": "Mo2Cr", "space_group": "Cmcm", "property": "Bader charges", "method": {"name": "r²SCAN, with Bader's analysis of the density", "program": "our DFT code", "known_error": "In our tests on over 100 crystals, our DFT code's and VASP's mean charges of an element differed by 0.01 e in the median, and by about 0.3 e at most, in perchlorates, where our DFT code's match a calculation with all the electrons."}, "notes": ["Sites are numbered by element in the order of the structure's list, and are given only where an element's atoms differ by 0.05 e or more.", "A Bader charge is not an oxidation state: in a salt it's usually smaller, and in an alloy it also counts how the atoms share the space.", "Our own script averages the atoms' charges, and gives any maximum of the density on a bond between two like atoms of a non-metal or metalloid to those atoms.", "Electrons between the atoms, as in an electride, count as an atom's unless the density has a maximum there.", "The remaining notes are on the crystal's structure and ground state.", "r²SCAN puts the magnetic metals Cr, Fe and Co too low in energy beside many of their compounds, so one that has been made can seem unstable, most of all where that element is among its competing phases.", "r²SCAN can give a metal moments that are too large, or that the real one lacks, and can choose the wrong order."], "structure": {"cell": {"a": 3.079, "b": 12.996, "c": 4.344}, "sites": [["Mo", "4c", 0, 0.081, 0.25], ["Mo", "4c", 0, 0.7492, 0.25], ["Cr", "4c", 0, 0.4191, 0.25]], "relaxed_in": "r²SCAN", "starting_structure": "a calculated one from the Alexandria database"}, "values": {"mean_charges_e": {"Mo": -0.12, "Cr": 0.24}, "charges_of_unlike_sites_e": {"Mo1": -0.16, "Mo2": -0.08}, "mean_basin_volumes_Å3": {"Mo": 15.9, "Cr": 11.7}}, "ground_state": {"method": "r²SCAN", "program": "our DFT code", "energy_above_hull_meV_per_atom": 143, "magnetic_order": "antiferromagnetic"}, "run_times": {"this_property": ["Our DFT code, r²SCAN single point with Bader charges (12 atoms, 528 k-points, spin-polarised): 34 s on 16 vCPUs (AMD EPYC)."]}}